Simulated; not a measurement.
{"property": "core-level binding energies and their shifts (XPS)", "surface": "bare Pt(111)", "species": "EtSH (ethanethiol), adsorbed whole. Its S is bonded to 1 Pt of the surface.", "structure_from": "r²SCAN+rVV10 in our DFT code relaxed it, after a search with a learned potential. It's the lowest structure found in which the adsorbate stays whole, and its reactions, which may lead lower, weren't searched for. In that functional it lies at -1.72 eV from the clean slab and the free adsorbate.", "series": ["Core levels after adsorption of ethyl compounds, EtX, on bare Pt(111), changing the head group X", "Core levels after adsorption of EtSH on the close-packed faces of bare metals, changing the metal"], "slab": "The slab was cut from the bulk crystal, with 4 atomic layers. The lowest 2 are held at the bulk's places. Here its cell has 64 Pt, 2 C, S and 6 H in all, on 1.07 nm², which makes 0.94 of the added species per nm².", "definition": "A binding energy is the energy that takes one electron out of that atom's core shell, with the other electrons relaxed and the nuclei held, as in the main line of an X-ray photoelectron spectrum (XPS). It counts from the Fermi level. For a shift from a gas, the clean face's work function is added. A shift is this line less the other, so that a positive one is a higher binding energy. Its initial-state part is the change in the depth of the shell's Kohn–Sham level without a hole, and its final-state part is the rest, which is negative where the hole is better screened. Satellites, multiplets and vibrations are left out.", "method": "Plane-wave PAW DFT in VASP 6.6.1, in r²SCAN, RPBE and PBEsol, all on that one structure, with a cutoff of 450 eV, real-space projectors, Gaussian smearing of 0.15 eV, a Γ-centred 3×3 mesh, and the Coulomb kernel cut off across the vacuum. The PAW files are Pt, C, S_GW and H. Each energy is the difference of two self-consistent total energies, with and without the hole (ΔSCF). The hole is spherical and has no spin, and the rest of the core is frozen. The runs have no spin. The electron goes to the Fermi level. Our own classical correction, for a charge and its mirror image with the calculated dipole, takes out the repulsion of the hole's periodic images. Charges are Bader's, from critic2, and count the hole's own. They're only a rough guide to a shift, since a hole makes its atom's basin swell, and the border between two atoms of one element moves easily. So a species' gain of Bader electrons overstates what the hole draws from the slab, most of all where its atom is bonded to the surface. A bond here is a distance within about 0.4 Å of the sum of two covalent radii.", "scale": "The calculation gives only differences, so each functional is made to match one measured line of each element, which no shift depends on: S 2p3/2 at 170.2 eV in H2S gas (as given by Jolly, 1980); C 1s at 290.84 eV in CH4 gas (as given by Wang and Chong, 2025); Pt 4f7/2 at 71.07 eV from the Fermi level in platinum (as given by NIST Technical Note 1289).", "known_errors": "Our lab check was on faces of metals, clean and with atoms or small molecules. r²SCAN missed 19 measured shifts of the substrate's own top atoms by 0.07 eV on average, or 20% of their mean size (RPBE by 0.06 eV and PBEsol by 0.06 eV), and by 0.1 at most, and had the right sign in 15 of the 15 of 0.2 eV or more. It missed 34 binding energies by 0.20 eV on average, or 0.05% (RPBE by 0.26 eV and PBEsol by 0.27 eV), and by 0.7 at most. In a change of those from one species or surface to another it missed by 0.29 eV, or 23% of the changes' mean size. That met our own marks. It had no case like this one, with such a species on this sort of substrate, so these values' errors may be larger. On the molecules by which we chose the PAW files, r²SCAN's shifts differed on average from those of all-electron PySCF, whose whole core relaxes, by 0.29 eV for S (6%; 6 molecules; 0.05 eV in the final-state part alone), 0.05 eV for C (1%; 10 molecules; 0.03 eV in the final-state part alone) and 0.03 eV for Pt (2%; 3 molecules; 0.05 eV in the final-state part alone). In tests on Al, Cu or Ru, a line moved by 0.02 eV on average and 0.07 at most with the holes twice as far apart, at the same coverage (6 holes, in PBEsol); by 0.01 eV on average and 0.02 at most with a finer k-mesh (6 holes, in PBEsol); by 0.04 eV on average and 0.14 at most with a cutoff of 600 eV and exact projectors (6 holes, in r²SCAN). At the top of a tall species the holes' distance moved one by 0.11 eV. No thicker slab of a metal was tested. No shift of a surface species from a free molecule was checked against measurements, and such a one also has the error of the face's vacuum level. The lines are for this coverage, and include the field of the species in the other cells. In three PBEsol tests outside metals, a quarter of the coverage moved a line by 0.14 to 0.37 eV, or 14 to 27% of the species' change to the vacuum level. A line also depends on its structure: bonds 0.02 Å shorter moved one molecule's Hf 4f by 0.22 eV.", "substrate": {"about": "Its own lines are of a hole in a supercell of 64 atoms of the bulk crystal, at the slab's calculated lattice. The scales' crystals have lattices of their own, so even a pure metal's line can differ a little from the one that sets its scale.", "binding_energy_eV": {"Pt 4f7/2": {"r²SCAN": 71.06, "RPBE": 71.06, "PBEsol": 71.06}}, "clean_face's_work_function_eV": {"r²SCAN": 5.79, "RPBE": 5.53, "PBEsol": 5.84}, "work_function_with_the_species_in_r²SCAN_eV": 4.62}, "lines": [{"line": "S 2p3/2", "atom": "S1", "which_is": "S in EtSH, bonded to H and C, and to Pt of the surface", "atoms_like_it_with_itself": 1, "bond_lengths_ang": {"H": [1.35], "C": [1.84], "surface Pt": [2.27]}, "height_over_the_clean_face's_outermost_heavy_atom_ang": 2.4, "binding_energy_eV": {"r²SCAN": 163.48, "RPBE": 163.49, "PBEsol": 163.43}, "shifts": [{"from": "free EtSH's S bonded to H and C", "eV": {"r²SCAN": 0.1, "RPBE": -0.14, "PBEsol": 0.05}, "initial-state_part_in_r²SCAN_eV": 3.28, "final-state_part_in_r²SCAN_eV": -3.18}], "in_r²SCAN": {"bader_charge_without_and_with_the_hole_e": [0.19, -0.05], "species'_gain_of_bader_electrons_with_the_hole": 0.69, "correction_for_the_hole's_images_already_included_eV": -0.02}}, {"line": "C 1s", "atom": "C2", "which_is": "C in EtSH, bonded to 2 H, C and S", "atoms_like_it_with_itself": 1, "bond_lengths_ang": {"H": [1.09, 1.09], "C": [1.51], "S": [1.84]}, "height_over_the_clean_face's_outermost_heavy_atom_ang": 3.2, "binding_energy_eV": {"r²SCAN": 284.89, "RPBE": 284.88, "PBEsol": 284.84}, "shifts": [{"from": "free EtSH's C bonded to 2 H, C and S", "eV": {"r²SCAN": -0.86, "RPBE": -1.05, "PBEsol": -0.91}, "initial-state_part_in_r²SCAN_eV": 1.64, "final-state_part_in_r²SCAN_eV": -2.5}], "in_r²SCAN": {"bader_charge_without_and_with_the_hole_e": [-0.11, -1.08], "species'_gain_of_bader_electrons_with_the_hole": 0.55, "correction_for_the_hole's_images_already_included_eV": -0.07}}, {"line": "C 1s", "atom": "C3", "which_is": "C in EtSH, bonded to 3 H and C", "atoms_like_it_with_itself": 1, "bond_lengths_ang": {"H": [1.09, 1.09, 1.1], "C": [1.51]}, "height_over_the_clean_face's_outermost_heavy_atom_ang": 3.4, "binding_energy_eV": {"r²SCAN": 284.37, "RPBE": 284.42, "PBEsol": 284.29}, "shifts": [{"from": "free EtSH's C bonded to 3 H and C", "eV": {"r²SCAN": -0.74, "RPBE": -0.9, "PBEsol": -0.79}, "initial-state_part_in_r²SCAN_eV": 1.38, "final-state_part_in_r²SCAN_eV": -2.12}], "in_r²SCAN": {"bader_charge_without_and_with_the_hole_e": [0.01, -1.1], "species'_gain_of_bader_electrons_with_the_hole": 0.39, "correction_for_the_hole's_images_already_included_eV": -0.13}}, {"line": "Pt 4f7/2", "atom": "Pt4", "which_is": "surface Pt bonded to 9 Pt, and to S of the species", "atoms_like_it_with_itself": 1, "bond_lengths_ang": {"Pt": "2.81 to 2.88", "species S": [2.27]}, "height_over_the_clean_face's_outermost_heavy_atom_ang": 0.1, "binding_energy_eV": {"r²SCAN": 71.58, "RPBE": 71.5, "PBEsol": 71.49}, "shifts": [{"from": "the substrate's own line", "eV": {"r²SCAN": 0.52, "RPBE": 0.44, "PBEsol": 0.42}, "initial-state_part_in_r²SCAN_eV": 0.28, "final-state_part_in_r²SCAN_eV": 0.24}], "in_r²SCAN": {"bader_charge_without_and_with_the_hole_e": [0.0, 0.04], "correction_for_the_hole's_images_already_included_eV": 0.0}}], "agreement_of_the_functionals": {"shifts_whose_sign_they_agree_on": 3, "shifts_whose_sign_they_disagree_on": 0, "other_shifts_within_0.1_eV_of_zero_in_one_or_more": 1, "their_mean_span": "0.17 eV, or 30% of the shifts' mean size"}, "clean_face's_top_atoms'_binding_energies_in_r²SCAN_eV": ["Pt bonded to 9 Pt, 0.0 Å deep: 70.72", "Pt bonded to 12 Pt, 2.3 Å deep: 71.01"], "structure": {"about": "In Å, with z along the outward normal. The atoms with lines are numbered, and the rest of the species and the slab's nearest atoms follow.", "cell_ang": [[11.102, 0.0, 0.0], [-5.551, 9.615, 0.0], [0.0, 0.0, 21.0]], "atoms": ["S1 0.00 0.00 0.00", "C2 1.26 1.07 0.81", "C3 2.56 0.34 0.97", "Pt4 0.20 0.05 -2.26", "H 3.29 0.99 1.46", "H 2.45 -0.57 1.57", "H 2.99 0.05 0.00", "H 0.81 1.33 1.77", "H 1.36 1.98 0.20", "H -1.04 0.86 0.16", "Pt 3.00 0.04 -2.41", "Pt 1.60 2.48 -2.42", "Pt -1.21 2.48 -2.41", "Pt 1.60 -2.39 -2.41", "Pt -2.62 0.05 -2.42", "Pt -1.21 -2.39 -2.41", "Pt 1.55 0.84 -4.64", "Pt 0.19 -1.54 -4.65", "Pt -1.19 0.84 -4.65"]}, "run_times": ["the ground state of a slab in VASP, in PBEsol and then RPBE and then r²SCAN (73 atoms): 1,512 s on 16 vCPUs (AMD EPYC).", "a core hole of a slab in VASP, in PBEsol and then RPBE and then r²SCAN, 4 runs (73 atoms): 1,779 to 2,407 s each on 16 vCPUs (AMD EPYC, Intel Xeon)."]}